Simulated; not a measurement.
{"formula": "LiBaPb2", "space_group": "P2_1/m", "property": "relaxed structure and formation energy", "method": {"name": "r²SCAN", "program": "our DFT code", "known_error": "On alloys and other crystals with few anions or none in our tests, it missed measured formation enthalpies by 0.05 eV per atom and volumes by 1.5% on average. Its competing phases and elements may have used any of our builds. Put on one zero, their energies agreed within 0.13 meV per atom in nine of ten, but about one magnetic run in fifty ended in another state."}, "notes": ["A learned potential took the relaxation's first steps, and DFT finished it. No distortion of lower symmetry was looked for, except any that an order of spins or orbitals brings, so the crystal may be unstable against one.", "The values with spin–orbit coupling rest on a further run, with no atom moved. All the others leave it out. In our tests on six compounds, our DFT code and VASP differed by 0.01 eV per atom on average in the coupling's effect on the formation energy.", "The hull is built from a list of measured and predicted phases of these elements, in the same method. Most of those were relaxed by a learned potential and then loosely by DFT, which in a few left the potential's cell as it was.", "Without spin–orbit coupling, which lowers free atoms of Tl, Pb, Bi and Po, the cohesive energy is too high.", "The states at the Fermi level are averaged over about 0.1 eV.", "A label such as Pb1 counts that element's sites, in the structure's order.", "The formation energy is relative to bcc Li, bcc Ba and fcc Pb."], "values": {"formation_energy_eV_per_atom": -0.59, "energy_above_hull_meV_per_atom": 0, "cohesive_energy_eV_per_atom": 2.9, "band_gap_eV": 0.0, "states_at_fermi_level_per_eV_per_atom": 0.39, "unenhanced_sommerfeld_coefficient_mJ_per_K2_per_mol_of_atoms": 0.93, "density_g_per_cm3": 7.22, "volume_Å3_per_atom": 32.11, "magnetic_order": "none", "formation_energy_with_spin_orbit_eV_per_atom": -0.634, "band_gap_with_spin_orbit_eV": 0.0, "states_at_fermi_level_with_spin_orbit_per_eV_per_atom": 0.39, "dimensions_of_bonding": 3, "is_polar": false, "nearest_neighbours_Å": {"Li–Pb": 2.84, "Ba–Pb": 3.7}, "neighbours": {"Li": "5 Pb (1 at 2.84, 1 at 2.88 and 3 at 2.93 Å) and 4 Ba (2 at 3.82 and 2 at 3.95 Å)", "Ba": "9 Pb at 3.70 to 4.01 Å and 4 Li (2 at 3.82 and 2 at 3.95 Å) [1 more Pb at 4.50 Å]", "Pb1": "1 Li at 2.84 Å, 2 Pb at 3.00 Å and 6 Ba at 3.70 to 4.01 Å", "Pb2": "4 Li (1 at 2.88 and 3 at 2.93 Å), 2 Pb at 3.13 Å and 3 Ba (2 at 3.79 and 1 at 3.86 Å) [1 more Ba at 4.50 Å]"}, "lowest_mixture_of_other_formulas": [{"formula": "BaPb2", "space_group": "P-3m1", "share_of_atoms": 0.469, "formation_energy_eV_per_atom": -0.648, "structure_is_by_analogy": true}, {"formula": "Li8Pb3", "space_group": "C2/m", "share_of_atoms": 0.344, "formation_energy_eV_per_atom": -0.395, "structure_is_from": "the Materials Project"}, {"formula": "BaPb", "space_group": "Cmcm", "share_of_atoms": 0.188, "formation_energy_eV_per_atom": -0.792, "structure_is_from": "the Materials Project"}], "energy_above_that_mixture_meV_per_atom": -2}, "structure": {"cell": {"a": 5.19, "b": 4.752, "c": 10.629, "beta": 101.52}, "sites": [["Li", "2e", 0.1309, 0.25, 0.3598], ["Ba", "2e", 0.4152, 0.25, 0.7975], ["Pb", "2e", 0.0419, 0.25, 0.0879], ["Pb", "2e", 0.6884, 0.25, 0.4855]], "relaxed_in": "r²SCAN", "before_relaxation": {"source": "a guess, made by putting other elements into another crystal's structure, and relaxing or resizing it with learned potentials", "space_group": "P2_1/m", "cell": {"a": 5.086, "b": 4.865, "c": 10.603, "beta": 102.76}, "sites": [["Li", "2e", 0.1369, 0.25, 0.3597], ["Ba", "2e", 0.4038, 0.25, 0.791], ["Pb", "2e", 0.0438, 0.25, 0.0853], ["Pb", "2e", 0.7025, 0.25, 0.4955]]}}, "notes_on_the_results": {"notes": ["Another structure of this formula, one built by analogy with a form of LiBaGe₂, in space group Pnma, lies 3 meV per atom below the crystal, which counts as a tie, and its volume is about 2% larger.", "No moments survive from a start with parallel spins. The first, coarse run had moments, which died in the relaxation."]}, "run_times": {"relaxation_and_ground_state": ["The learned potential PET-MAD, first guess at the structure, which DFT may not use (8 atoms): 10 s on 4 vCPUs (AMD EPYC).", "Our DFT code, r²SCAN single point, 2 runs (8 atoms): 15 s (140 k-points, light settings) and 19 s (40 k-points, spin-polarised) on 4 vCPUs (Intel Xeon).", "Our DFT code, r²SCAN single point, 2 runs (8 atoms): 9 s (140 k-points, spin-polarised, light settings) and 12 s (396 k-points) on 16 vCPUs (Intel Xeon).", "Our DFT code, r²SCAN relaxation (8 atoms, 144 k-points, spin-polarised, 7 steps): 23 s on 16 vCPUs (Intel Xeon).", "Our DFT code, r²SCAN single point with band energies (8 atoms, 168 k-points, bands at 254 k-points): 17 s on 16 vCPUs (Intel Xeon).", "Our DFT code, r²SCAN single point with density of states (8 atoms, 80 k-points, 640-point k-mesh for the density of states): 8 s on 16 vCPUs (Intel Xeon).", "Our DFT code, r²SCAN+SOC single point with density of states (8 atoms, 80 k-points, 640-point k-mesh for the density of states): 44 s on 16 vCPUs (Intel Xeon).", "Together these used 33 vCPU-minutes."]}}